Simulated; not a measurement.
{"formula": "K4SrSi3O9", "space_group": "Ama2", "property": "Bader charges", "method": {"name": "r²SCAN, with Bader's analysis of the density", "program": "our DFT code", "known_error": "In our tests on over 100 crystals, our DFT code's and VASP's mean charges of an element differed by 0.01 e in the median, and by about 0.3 e at most, in perchlorates, where our DFT code's match a calculation with all the electrons."}, "notes": ["Sites are numbered by element in the order of the structure's list, and are given only where an element's atoms differ by 0.05 e or more.", "A Bader charge is not an oxidation state: in a salt it's usually smaller, and in an alloy it also counts how the atoms share the space.", "Our own script averages the atoms' charges, and gives any maximum of the density on a bond between two like atoms of a non-metal or metalloid to those atoms.", "The remaining notes are on the crystal's structure and ground state.", "The gap in r²SCAN is typically 20 to 30% too narrow, by our tests."], "structure": {"cell": {"a": 10.999, "b": 7.945, "c": 11.919}, "sites": [["K", "4a", 0, 0, 0], ["K", "4a", 0, 0, 0.4441], ["K", "4b", 0.25, 0.0539, 0.6566], ["K", "4b", 0.25, 0.2234, 0.9491], ["Sr", "4b", 0.25, 0.4901, 0.7099], ["Si", "4b", 0.25, 0.2758, 0.4089], ["Si", "8c", 0.0311, 0.3057, 0.2305], ["O", "4a", 0, 0, 0.6847], ["O", "4b", 0.25, 0.074, 0.4192], ["O", "4b", 0.25, 0.378, 0.524], ["O", "8c", 0.0903, 0.2802, 0.778], ["O", "8c", 0.1027, 0.2134, 0.1314], ["O", "8c", 0.1289, 0.3385, 0.3362]], "relaxed_in": "r²SCAN", "starting_structure": "a calculated one from the Materials Project"}, "values": {"mean_charges_e": {"K": 0.85, "Sr": 1.65, "Si": 3.3, "O": -1.66}, "charges_of_unlike_sites_e": {"O1": -1.71, "O2": -1.64, "O3": -1.64, "O4": -1.64, "O5": -1.64, "O6": -1.71}, "mean_basin_volumes_Å3": {"K": 19.1, "Sr": 17.0, "Si": 2.9, "O": 17.6}}, "ground_state": {"method": "r²SCAN", "program": "our DFT code", "energy_above_hull_meV_per_atom": 0, "magnetic_order": "none"}, "run_times": {"this_property": ["Our DFT code, r²SCAN single point with Bader charges (34 atoms, 96 k-points): 37 s on 16 vCPUs (AMD EPYC)."]}}